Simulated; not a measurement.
{"formula": "Cm2PoS2", "space_group": "P-3m1", "property": "magnetic ground state among collinear orders", "method": {"name": "r²SCAN+rVV10", "program": "dft", "known_error": "On compounds of Ce, Yb and the actinides in our tests, it told rightly whether a magnet has a net moment or is an antiferromagnet in 29 of 41, and gave moments to 30 of 43 that have no magnetic order."}, "notes": ["The moments are spins alone, and a site's is that within a sphere whose radius is about 0.4 of its atom's shortest bond.", "The values with spin–orbit coupling rest on a further run, with no atom moved and the spins started along c. All the others leave it out.", "Rough estimates, from structures that learned potentials relaxed, put some other structures of this formula higher, and DFT didn't calculate them.", "Nearly all the compounds of Cm and Po from which the hull is built are copies of like elements' compounds, so a missing competing phase is likelier than usual.", "Without spin–orbit coupling, the gap in r²SCAN+rVV10 of a compound of Pb, Bi or Po can be far wider than the real one, as it is in PbTe and Bi₂Te₃.", "With spin–orbit coupling a gap in r²SCAN+rVV10 is usually too narrow, so it needn't be nearer the real one than the gap without."], "caution": "Some of these results are doubtful; see the notes after them.", "values": {"magnetic_order": "antiferromagnetic", "kind_of_order_is_decided_in_this_method": true, "net_moment_μB_per_formula_unit": 0.0, "site_moments_μB": {"Cm": [6.68, -6.68]}, "with_spin_orbit": {"sizes_of_spin_moments_μB": {"Cm": 6.51}}, "without_it_on_the_same_k_points": {"sizes_of_spin_moments_μB": {"Cm": 6.68}}, "list_of_orders": [{"order": "spins opposed in 2/3 of the Cm–Cm pairs at 4.42 Å and 1/3 at 5.00 Å", "energy_meV_per_magnetic_atom": -10.3}, {"order": "the ground state's order (spins opposed in all of the Cm–Cm pairs at 4.42 Å and all at 5.00 Å)", "energy_meV_per_magnetic_atom": -10.3}, {"order": "spins opposed in 1/3 of the Cm–Cm pairs at 4.42 Å and 1/3 at 5.00 Å", "energy_meV_per_magnetic_atom": -10.3}, {"order": "spins opposed in 2/3 of the Cm–Cm pairs at 4.42 Å and 2/3 at 5.00 Å", "energy_meV_per_magnetic_atom": -9.5}, {"order": "parallel spins", "energy_meV_per_magnetic_atom": 0}]}, "structure": {"cell": {"a": 4.587, "c": 7.781}, "sites": [["Cm", "2d", "1/3", "2/3", 0.2727], ["Po", "1a", 0, 0, 0], ["S", "2d", "1/3", "2/3", 0.634]], "relaxed_in": "r²SCAN+rVV10", "starting_structure": "a guess, made by putting other elements into another crystal's structure, with its cell estimated from like compounds, by learned potentials and a fit to DFT's volumes"}, "ground_state": {"method": "r²SCAN+rVV10", "program": "dft", "energy_above_hull_meV_per_atom": 0}, "notes_on_the_results": {"notes": ["By their coarse meshes of k-points, the list's energies can be several meV off.", "Spins are opposed in all of the Cm–Cm pairs at 4.42 Å and in none at 4.59 Å. The spins form alternating (001) layers, 3.5 to 4.2 Å apart.", "This is the lowest state found from eight collinear starts. The list's distances and energies, per Cm, are from rougher runs with fewer k-points, on the structure relaxed from parallel spins. With the full k-points, and relaxed only where that promised a gain, this state lies 10.0 meV per Cm below parallel spins. Relaxing this order promised next to no gain, so its structure is the one to which the parallel start relaxed. The list leaves out further states, from −9.4 up."]}}